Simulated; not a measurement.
{"formula": "In2S5", "space_group": "Cc", "property": "piezoelectric response", "method": {"name": "r²SCAN+rVV10, from the Berry phases and stresses of strained cells, the Born charges and the vibrations at Γ, at 0 K, with the response to a field in r²SCAN", "program": "dft", "known_error": "In our tests of r²SCAN on three crystals like wurtzite, d₃₃ was 2 to 20% from the measured one, and a soft crystal's coefficients, or those whose electrons' and atoms' parts largely cancel, can be much further off."}, "notes": ["The coefficients are the independent ones of one domain, in Voigt's notation, with x along a and y in the plane of a and b. e is for a held strain, and d for a free crystal. Both change sign in the inverted crystal.", "The remaining notes are on the crystal's structure and ground state.", "The gap in r²SCAN+rVV10 is typically 20 to 30% too narrow, by our tests."], "caution": "The crystal's structure or ground state is in some doubt; see the notes after the results.", "structure": {"cell": {"a": 3.98, "b": 14.93, "c": 11.157, "beta": 94.26}, "sites": [["In", "4a", 0, 0.0127, 0], ["In", "4a", 0.0507, 0.3765, 0.7427], ["S", "4a", 0.0512, 0.0199, 0.2612], ["S", "4a", 0.1035, 0.3167, 0.1374], ["S", "4a", 0.3729, 0.3509, 0.9906], ["S", "4a", 0.4358, 0.2819, 0.2788], ["S", "4a", 0.4979, 0.1122, 1.0104]], "relaxed_in": "r²SCAN+rVV10", "starting_structure": "a guess, made by putting other elements into another crystal's structure, and relaxing or resizing it with learned potentials"}, "values": {"largest_longitudinal_e_C_per_m2": 2.62, "largest_longitudinal_d_pC_per_N": 139, "largest_shear_d_pC_per_N": 177, "size_of_hydrostatic_d_pC_per_N": 20.1, "largest_longitudinal_g_mV_m_per_N": 196, "largest_thickness_coupling_k2_percent": 30.9, "largest_shear_thickness_coupling_k2_percent": 38.8, "largest_clamped_film_e31f_C_per_m2": 2.23, "largest_harvesting_figure_GPa": 11.6, "e_C_per_m2": {"e11": 0.03, "e12": -0.29, "e13": 0.0, "e15": 0.0, "e24": 0.0, "e26": -0.22, "e31": 0.47, "e32": 0.45, "e33": -2.52, "e35": -0.67}, "d_pC_per_N": {"d11": 0.8, "d12": -10.3, "d13": 5.8, "d15": 1.4, "d24": -1.7, "d26": -22.8, "d31": 41.3, "d32": 74.5, "d33": -136, "d35": -69.0}, "elastic_constants_GPa": {"C11": 62.1, "C12": 15.2, "C13": 23.9, "C22": 43.8, "C23": 25.5, "C33": 42.9, "C44": 16.0, "C55": 20.8, "C66": 9.6, "C15": -0.2, "C25": -0.2, "C35": -5.9, "C46": -1.3}}, "ground_state": {"method": "r²SCAN+rVV10", "program": "dft", "energy_above_hull_meV_per_atom": 73, "magnetic_order": "none"}, "notes_on_the_results": {"notes": ["The longitudinal e is largest in size along (x, y, z) = (0.15, 0.00, 0.99), at −2.62 C/m². Of that, −0.08 comes from the electrons with the atoms held, and −2.54 from the atoms' shifts, to which the vibration at 53 cm⁻¹ (59% In and 41% S, by kinetic energy) gives −1.61.", "A plate's most nearly longitudinal thickness vibration has a coupling k² of up to 30.9%, with the plate's normal along (x, y, z) = (0.21, 0.00, 0.98). Along it, the static permittivity with the cell held is 42.5, and the stiffness against stretching is 40 GPa. A shear thickness vibration's k² is up to 38.8%, with the normal along (x, y, z) = (−0.24, 0.67, 0.71). Its motion is along (x, y, z) = (−0.38, 0.66, −0.65), with an e of 1.13 C/m² in size and a stiffness at zero field of 8.3 GPa. The static permittivity along that normal is 27.7.", "In a film that its substrate holds in the plane, the transverse coefficient e₃₁,f, which is the charge on its faces for a stretch in the plane, is up to 2.23 C/m² in size, with the film's normal along (x, y, z) = (0.18, 0.00, 0.98). With that normal, e₃₁,f is +2.23 C/m² for a stretch along (x, y, z) = (0.98, 0.00, −0.18), against +2.01 for one across that. Of the +2.23, +0.04 comes from the electrons with the atoms held, and +2.19 from the atoms' shifts, to which the vibration at 53 cm⁻¹ (59% In and 41% S, by kinetic energy) gives +1.24. The harvesting figure e₃₁,f²/ε is up to 11.6 GPa, with the normal along (x, y, z) = (−0.67, 0.55, 0.50), where e₃₁,f is 1.56 C/m² in size and the film's relative permittivity is 23.5.", "In size, the largest longitudinal d is 139 pC/N, along (x, y, z) = (0.12, 0.00, 0.99). The largest voltage coefficient g of a plate with electrodes on its faces, which is d over the free crystal's permittivity, both along its normal, is 196 mV m/N, along (x, y, z) = (−0.49, 0.86, 0.16). The largest shear coefficient of any cut is 177 pC/N in size, with the field along (x, y, z) = (−0.24, 0.48, 0.84), and the shear in a plane that contains the field. The hydrostatic coefficient, which is the polarisation that an equal pressure on all sides gives, is 20.1 pC/N in size.", "The remaining notes are on the crystal's structure and ground state.", "The crystal's strongest bonds, judged by their lengths, formed layers before its relaxation, and now form a three-dimensional network.", "An estimate puts this formula's other structure higher. It rests on a stored DFT result in the DFT code's r²SCAN, shifted by a fit to the scale of the DFT code's r²SCAN+rVV10. Only the shift depends on a structure that a learned potential relaxed."]}, "run_times": {"this_property": ["r²SCAN+rVV10 finite-difference Γ-point phonons with their ground state, 2 runs (14 atoms): 3.9 min (96 k-points) and 11 min (320 k-points) on 16 vCPUs (AMD EPYC).", "r²SCAN DFPT permittivity and Born charges with their ground state (14 atoms, 96 k-points, further k-points of its own for the field's response): 47 s on 16 vCPUs (AMD EPYC).", "r²SCAN+rVV10 single point with Berry-phase polarisation, 9 runs (14 atoms, 243 k-points): 13 to 27 s each on 16 vCPUs (AMD EPYC), summing to 2.8 min.", "Together these used 4.8 vCPU-hours."]}}